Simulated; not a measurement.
{"formula": "Cs2TeI6", "space_group": "Fm-3m", "property": "an insulator's quasiparticle gap, as photoemission measures it", "method": {"name": "a repeat of G₀W₀, starting from the crystal as relaxed in r²SCAN+rVV10", "program": "VASP 6.6.1", "settings": {"start": "r²SCAN"}, "as_run": ["G₀W₀ was repeated only on a coarser k-mesh and with the smaller bases, with no estimate of the repeat's own error. The corrections for finer meshes and for the largest basis are our DFT code's in both results, and are unchecked."], "by_quantity": ["band gap, least direct gap: G₀W₀ from r²SCAN"], "the_first_calculation_in_general": "One step of many-body perturbation theory corrects a starting functional's band edges for screened exchange and correlation. Excitons, phonons and spin–orbit coupling, which usually lower absorption edges, are left out. Started from r²SCAN it averaged 0.1 eV above 24 simple solids' measured gaps, and started from HSE06 0.3, scattering by 0.2. From r²SCAN, shallow filled d levels left gaps too narrow, by 1.4 eV in CuCl and 0.5 in ZnO, probably partly because our basis is incomplete. Our DFT code calculates the quasiparticle levels. Our own scripts extrapolate them in plane waves and k-points, interpolate the corrections onto the crystal's denser bands, and for heavy atoms may estimate spin–orbit coupling from its effect in r²SCAN."}, "notes": ["VASP repeated G₀W₀ from r²SCAN on the ground state's structure, with its own PAW files, on 1 k-point. A band edge lies off that mesh, so the two codes are taken to differ there as they do on it. VASP also repeated the runs that extrapolate the basis, up to a cutoff of 165 eV in the screening, on a coarse mesh. The corrections for finer meshes and higher cutoffs are our DFT code's."], "caution": "Some of these results are doubtful; see the notes after them.", "structure": {"cell": {"a": 11.683}, "sites": [["Cs", "8c", 0.25, 0.25, 0.25], ["Te", "4a", 0, 0, 0], ["I", "24e", 0.252, 0, 0]], "relaxed_in": "r²SCAN+rVV10", "starting_structure": "a calculated one from the Materials Project"}, "values": {"band_gap_by_G₀W₀_from_r²SCAN_in_eV": 2.27, "least_direct_gap_by_G₀W₀_from_r²SCAN_in_eV": 2.8, "excess_of_the_least_direct_gap_over_the_band_gap_by_G₀W₀_from_r²SCAN_in_eV": 0.53}, "notes_on_the_results": {"notes": ["Band gap by G₀W₀: 2.27 eV with VASP's runs in place of those of our DFT code, against 2.22 from our DFT code alone. The least direct gap is 2.80 eV, against 2.74.", "G₀W₀ was repeated only on a coarser k-mesh and with the smaller bases, with no estimate of the repeat's own error. The corrections for finer meshes and for the largest basis are our DFT code's in both results, and are unchecked."]}, "run_times": {"this_calculation": ["VASP, G₀W₀@r²SCAN quasiparticle energies with their ground state, 2 runs (9 atoms, 1 k-point): 3.7 min (1,008 bands, 100 eV screening cutoff) and 3.9 min (1,072 bands, 105 eV screening cutoff) on 16 vCPUs (AMD EPYC).", "VASP, G₀W₀@r²SCAN quasiparticle energies with their ground state (9 atoms, 1 k-point, 2,040 bands, 165 eV screening cutoff): 6.7 min on 60 vCPUs (Intel Xeon).", "Together these used 8.7 vCPU-hours."]}}